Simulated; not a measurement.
{"formula": "ScCu4Au", "space_group": "F-43m", "property": "orbital make-up of the electronic states", "method": {"name": "r²SCAN, with Löwdin's projections of the states", "program": "our DFT code", "known_error": "In our tests on 61 crystals, our DFT code and VASP agreed within 0.05 eV on a centre and 1 point on a share nine times in ten, but another choice of orbitals often changes a share by 10 to 60% of itself, and typically moves a centre by 0.1 eV, or by 0.3 for an early metal's d and 0.7 for a metal's p."}, "notes": ["Our DFT code projects the states on free atoms' orbitals, made orthogonal by Löwdin's method, and our own script averages over energy, so counts and shares are approximate.", "A shell's centre is the mean energy of the middle 80% of its filled states, over all its element's atoms, and its marks are the means around their 10% and 90% points. Its count includes its share of the bonds, so a formally empty shell has one too.", "Energies are from the Fermi level, and states are counted down to −12 eV, or −17 for Sc 3d. A shell may have gaps between its marks, so its centre is a mean and needn't be a level. Weight in a distant band can pull a mark far out, and the centre too.", "Densities of states are of both spins, and are converged to about 5%, except beside narrow peaks and in dips. Those at the Fermi level are averaged over about 0.1 eV, so beside a steep edge they take in its tail.", "The d shell of Sc is wide enough to take in part of the neighbours' states, so its weight in the filled states and at the Fermi level can be too high.", "These states are calculated without spin–orbit coupling, which would split Au 5d."], "caution": "Some of these results are doubtful; see the notes after them.", "values": {"filled_shells": {"Sc 3d": {"electrons_per_atom": 2.0, "centre_eV": -2.44, "lower_mark_eV": -5.8, "upper_mark_eV": -0.2}, "Cu 3d": {"electrons_per_atom": 9.8, "centre_eV": -3.08, "lower_mark_eV": -4.6, "upper_mark_eV": -2.0}, "Au 5d": {"electrons_per_atom": 9.7, "centre_eV": -4.94, "lower_mark_eV": -5.9, "upper_mark_eV": -2.7}}, "states_at_the_fermi_level_per_eV_per_atom": 0.54, "mean_states_per_eV_per_atom_in_ranges_from_the_fermi_level": {"−1.5 to 0 eV": 0.36, "−0.3 to 0 eV": 0.67, "0 to 0.3 eV": 0.37, "0 to 1.5 eV": 0.23}, "shares_at_the_fermi_level_percent": {"Sc 3d": 31, "Cu 3d": 22, "Au 5d": 1, "the rest": 46}, "states_at_the_fermi_level_per_eV_per_atom_of_its_element": {"Sc 3d": 1.0, "Cu 3d": 0.18, "Au 5d": 0.038}}, "structure": {"cell": {"a": 6.908}, "sites": [["Sc", "4a", 0, 0, 0], ["Cu", "16e", 0.6247, 0.6247, 0.6247], ["Au", "4c", 0.25, 0.25, 0.25]], "relaxed_in": "r²SCAN", "starting_structure": "a calculated one from the Open Quantum Materials Database"}, "ground_state": {"method": "r²SCAN", "program": "our DFT code", "energy_above_hull_meV_per_atom": 0, "magnetic_order": "none"}, "notes_on_the_results": {"notes": ["Within 1.5 eV of the Fermi level the density of states, per eV and atom and averaged over about 0.1 eV, is highest (0.70) at −0.20 eV. It stays above half of that from −0.47 to +0.13 eV. Unaveraged, it is under 0.002, as in a gap or a very light band, from about +1.13 to +1.38 eV.", "The rest of the states lies in shells that aren't named, such as most elements' outer s, or in no orbital, as between the atoms. At the Fermi level it is so large that the named shells are a poor description. Most metals' empty p shells aren't projected on, so their neighbours' counts and shares take in part of that weight."]}, "run_times": {"this_property": ["Our DFT code, r²SCAN single point with density of states (6 atoms, 9×9×9 k-mesh, 17×17×17 k-mesh for the density of states): 28 s on 4 vCPUs (AMD EPYC)."]}}